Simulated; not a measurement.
{"formula": "NiPtCu", "space_group": "Imm2", "property": "magnetocrystalline anisotropy and orbital moments", "method": {"name": "r²SCAN with spin–orbit coupling, in the projected form, by second variation, summed by tetrahedra", "program": "dft", "known_error": "On 20 ferromagnetic metals in our tests, given their measured structures and orders, it had the measured easy direction for 16 and the anisotropy constant within a factor of two for 10, but another order can reverse its sign. r²SCAN has no unique form for spins that can tilt. On 60 random magnets with small cells, in the DFT code but with smearing, older PAW data and coarser k-meshes, the spin–orbit part in its multicollinear form, which we trust less, differed from the projected form's by a median of 21%, and had the other sign for 6. In the projected form, second variation came within 10% of self-consistent runs for 56 of the 58 of those that had both."}, "notes": ["The anisotropy field is 2K/M, the magnetic hardness is √(K/μ₀M²), and the bound on the energy product is for a coercivity as large as that field.", "With so heavy an element, second variation can be a third off a self-consistent result.", "The anisotropy is for 0 K, and includes the dipolar energy. We haven't tested the orbital moments against measurements.", "The remaining notes are on the crystal's structure and ground state.", "r²SCAN can give a metal moments that are too large, or that the real one lacks, and can choose the wrong order."], "values": {"anisotropy_constant_MJ_per_m3": 1.86, "anisotropy_energy_meV_per_magnetic_atom": 0.44, "easy_axis": "c", "direction_is_clear_of_the_k_point_error": true, "anisotropy_field_T": 13, "magnetic_hardness_parameter": 4.18, "bound_on_the_energy_product_kJ_per_m3": 27, "spin_magnetisation_T": 0.37, "orbital_moments_μB": {"spins along c": {"Ni": 0.042, "Pt": 0.055, "Cu": -0.002}, "spins along a": {"Ni": -0.001, "Pt": 0.11, "Cu": -0.003}}}, "structure": {"cell": {"a": 2.698, "b": 3.622, "c": 7.796}, "sites": [["Ni", "2a", 0, 0, 0], ["Pt", "2a", 0, 0, 0.3334], ["Cu", "2a", 0, 0, 0.6644]], "relaxed_in": "r²SCAN", "starting_structure": "a calculated one from the Alexandria database"}, "ground_state": {"method": "r²SCAN", "program": "dft", "energy_above_hull_meV_per_atom": 54, "magnetic_order": "ferromagnetic"}, "notes_on_the_results": {"notes": ["Spin–orbit coupling is added to the collinear state by second variation. In r²SCAN the spin moments within atomic spheres are Ni 0.99, Pt 0.24, Cu 0.04 μB.", "The easiest direction is c. Spins along a cost 0.44 meV per magnetic atom more, and along b, the hardest, 0.45. The barrier between the first two is K = 1.86 MJ/m³, to within about 0.38 from the k-points and how they are summed.", "In meV per magnetic atom, the energy along a less that along c is made of +0.51 from spin–orbit coupling in second variation with smearing, −0.06 from removing the smearing and +0.00 from the dipolar fields between the atoms (without a sample's shape). Half the change in each element's spin–orbit energy is Ni +0.21, Pt +0.17, Cu −0.03. That splits what two elements cause together equally between them, and would add up to the first part if second order were exact.", "Orbital moments are means over a site's atoms, projected on orthogonalised (Löwdin) atomic orbitals, in second variation, and positive where parallel to the atom's spin.", "The dipolar part is summed over the spin density of the run without spin–orbit coupling. It leaves out each atom's field on itself, taking an atom to be all the points that lie nearest to it.", "In its projected form, r²SCAN sees the spin density only along the direction that is being tested, so a tilt of the spins away from that direction has no exchange field.", "The finest k-mesh has 27,648 points. The directions' energies are summed on it by tetrahedra, which have no smearing but converge more slowly with the k-mesh. The density, the spin and orbital moments and the elements' shares have a Gaussian smearing of 0.1 eV. The PAW data and the cutoff, of 627 eV, are the defaults of the DFT code."]}, "run_times": {"this_property": ["r²SCAN single point (3 atoms, 1,024 k-points, spin-polarised): 27 s on 4 vCPUs (Intel Xeon).", "NumPy and SciPy, dipolar sum over the spin density: 2 s on 4 vCPUs (Intel Xeon).", "r²SCAN single point with force-theorem magnetic anisotropy, continued from the converged state, 2 runs (3 atoms, 1,024 k-points, spin-polarised): 6.2 min (8,192-point k-mesh for the non-self-consistent bands) and 12 min (27,648-point k-mesh for the non-self-consistent bands) on 4 vCPUs (Intel Xeon).", "Together these used 76 vCPU-minutes."]}}